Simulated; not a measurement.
{"formula": "C19H10BrCl3O", "space_group": "P-1", "property": "effective masses", "method": {"name": "r²SCAN+rVV10 without spin–orbit coupling or phonons, as the bare bands' conductivity masses, averaged over each edge's carriers at 300 K", "program": "The DFT code and BoltzTraP2 26.3.1"}, "notes": ["A carrier's mass is the harmonic mean over directions.", "The distance to the next band is the least at one k-point, among the states within 0.1 eV of the edge.", "Values are capped at 50 mₑ. A heavier mass is only rough, and the interpolation's noise can make it far too light.", "Coordinates of k are in the reciprocal axes of the conventional cell.", "The remaining notes are on the crystal's structure and ground state.", "In a crystal of molecules, the gap in r²SCAN+rVV10 was typically 35 to 45% narrower than by G₀W₀ in our tests."], "values": {"electron_mass_mₑ": 4.3, "electron_masses_by_direction_mₑ": {"at 5° from [1−1−1]": 2.1, "at 27° from the normal to the bc plane": 4.8, "at 18° from [01−1]": 40}, "electron_density_of_states_mass_mₑ": 4.6, "effective_density_of_conduction_states_at_300_K_per_cm3": 2.5e+20, "conduction_bottom_at": "zone-boundary point k = (0, 0.5, 0.5)", "distance_to_the_next_conduction_band_eV": 0.09, "hole_mass_mₑ": 3.9, "hole_masses_by_direction_mₑ": {"at 14° from [110]": 2.1, "at 22° from the normal to the bc plane": 3.6, "normal to the ab plane": "over 50"}, "hole_density_of_states_mass_mₑ": 3.7, "effective_density_of_valence_states_at_300_K_per_cm3": 1.8e+20, "valence_top_at": "zone-boundary point k = (0.5, 0.5, 0)", "distance_to_the_next_valence_band_eV": 0.21}, "structure": {"cell": {"a": 7.196, "b": 9.645, "c": 12.383, "alpha": 73.26, "beta": 91.62, "gamma": 87.51}, "sites": [["C", "2i", 0.0425, 0.0915, 0.3592], ["C", "2i", 0.0643, 0.1121, 0.7478], ["C", "2i", 0.1246, 0.9073, 0.2688], ["C", "2i", 0.1444, 0.9326, 0.6565], ["C", "2i", 0.1308, 0.7551, 0.9624], ["C", "2i", 0.1462, 0.8156, 0.0493], ["C", "2i", 0.1763, 1.0102, 0.3222], ["C", "2i", 0.2002, 0.0331, 0.7099], ["C", "2i", 0.1868, 0.5473, 0.8877], ["C", "2i", 0.1956, 0.6106, 0.9772], ["C", "2i", 0.2294, 0.7355, 0.1546], ["C", "2i", 0.2479, 0.4062, 0.903], ["C", "2i", 0.2598, 0.4554, 0.3739], ["C", "2i", 0.2715, 0.5258, 0.0851], ["C", "2i", 0.2715, 0.8128, 0.2402], ["C", "2i", 0.2888, 0.5912, 0.1738], ["C", "2i", 0.3156, 0.3225, 0.0109], ["C", "2i", 0.3282, 0.3788, 0.1004], ["C", "2i", 0.3652, 0.5041, 0.2856], ["H", "2i", 0.082, 0.1703, 0.4017], ["H", "2i", 0.106, 0.1918, 0.7886], ["H", "2i", 0.0694, 0.8176, 0.8811], ["H", "2i", 0.1029, 0.9281, 0.037], ["H", "2i", 0.1306, 0.6127, 0.8059], ["H", "2i", 0.2444, 0.3582, 0.8341], ["H", "2i", 0.3229, 1.0244, 0.3356], ["H", "2i", 0.346, 0.0515, 0.7206], ["H", "2i", 0.3828, 0.3116, 0.1821], ["H", "2i", 0.5134, 0.4751, 0.2975], ["O", "2i", 0.4279, 0.7986, 0.2851], ["Br", "2i", 0.3288, 0.827, 0.6016], ["Cl", "2i", 0.0214, 0.4883, 0.367], ["Cl", "2i", 0.3491, 0.3537, 0.5045], ["Cl", "2i", 0.3829, 0.1417, 0.0298]], "relaxed_in": "r²SCAN+rVV10", "starting_structure": "a measured one from the Crystallography Open Database"}, "ground_state": {"method": "r²SCAN+rVV10", "program": "dft", "energy_above_hull_meV_per_atom": 242, "magnetic_order": "none"}, "notes_on_the_results": {"notes": ["Holes, whose edge lies at the zone-boundary point k = (0.5, 0.5, 0): 2.09 mₑ at 14° from [110], 3.64 at 22° from the normal to the bc plane and 66 normal to the ab plane, with a harmonic mean of 3.90. Their density-of-states mass, with all bands and valleys, is 3.66 mₑ. At the edge's own wavevector, the next band lies 0.36 eV lower. Among the states within 0.1 eV of the edge, that vertical distance falls to about 0.21 eV.", "The remaining notes are on the crystal's structure and ground state.", "Its volume ends 9% smaller than in the measured structure from which it began. The calculation leaves out thermal and zero-point expansion."], "on_the_method": {"known_error": "We have no test on crystals of molecules or on bands as narrow as its electrons' and holes', whose masses depend strongly on the functional, and whose real carriers often hop as small polarons."}}, "run_times": {"this_property": ["r²SCAN+rVV10 single point with band energies, 5 runs (68 atoms, 18 k-points): from 32 s (bands at 37 k-points) to 3.2 min (bands at 281 k-points) on 16 vCPUs, summing to 8.8 min.", "BoltzTraP2, band interpolation and Boltzmann transport (68 atoms, 4 bands, 546 irreducible k-points): 3 s on 4 vCPUs (AMD EPYC).", "Together these used 2.3 vCPU-hours."]}}